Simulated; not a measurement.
{"formula": "EuSbO2I", "space_group": "Cmcm", "property": "magnetic ordering temperature, exchange couplings and magnons", "method": {"name": "r²SCAN+U (U = 5.4 eV on Eu) linear response, with a classical Monte Carlo", "program": "The DFT code and UppASD 6.0.2", "known_error": "It gave 0.5 to 2.9 times the measured one, and came within a quarter for none."}, "notes": ["The spins are turned slightly, with all the electrons free to relax, and the energy is mapped on E = −Σ J e·e over pairs of unit vectors, so a positive J favours parallel spins.", "The Curie–Weiss temperature is much rougher than an ordering temperature, and can have the wrong sign where couplings compete.", "A coupling's neighbours are the number of such pairs that an atom of its first site has, on average.", "With the same couplings, quantum spins S would have mean-field and Curie–Weiss temperatures (S + 1)/S times as large as these classical ones.", "The model leaves out the spins' dipolar energy, which matters where they order at a few kelvin.", "With a U the couplings and magnons may still be too strong. Classical spins order too low, which can hide that in the temperature.", "The values leave out spin–orbit coupling.", "The remaining notes are on the crystal's structure and ground state.", "r²SCAN can make the volume of a compound of divalent Eu 5% too small.", "r²SCAN puts europium's filled 4f states too high, so the real gap may be much wider than r²SCAN's.", "The ground state's two gaps alone don't show whether spin–orbit coupling has inverted the bands.", "With spin–orbit coupling a gap in r²SCAN is usually too narrow, unless the bands are inverted, so it needn't be nearer the real one than the gap without.", "r²SCAN can choose the wrong magnetic order, or give one to a crystal that really has none."], "caution": "The crystal's structure or ground state is in some doubt; see the notes after the results.", "values": {"curie_temperature_K": 3.9, "mean_field_temperature_K": 5.2, "curie_weiss_temperature_K": 5.2, "model_keeps_the_order": true, "magnon_bandwidth_meV": 0.66, "spin_wave_stiffness_meV_Å2": 1.6, "exchange_stiffness_pJ_per_m": 0.04, "mean_spins_with_what_they_induce_μB": {"Eu": 7.0}, "chief_couplings": [{"pair": "Eu–Eu", "distance_Å": 3.9, "neighbours": 2, "J_meV": 0.24}, {"pair": "Eu–Eu", "distance_Å": 5.55, "neighbours": 2, "J_meV": 0.05}, {"pair": "Eu–Eu", "distance_Å": 5.72, "neighbours": 4, "J_meV": 0.17}, {"pair": "Eu–Eu", "distance_Å": 5.79, "neighbours": 2, "J_meV": 0.02}]}, "structure": {"cell": {"a": 5.788, "b": 13.616, "c": 5.554}, "sites": [["Eu", "4c", 0, 0.1003, 0.25], ["Sb", "4c", 0, 0.4313, 0.25], ["O", "8e", 0.2768, 0, 0], ["I", "4c", 0, 0.7555, 0.25]], "relaxed_in": "r²SCAN", "starting_structure": "a calculated one, made by putting other elements into a structure from the Materials Project or the Crystallography Open Database and relaxing it with the learned potential PET-OMat"}, "ground_state": {"method": "r²SCAN", "program": "dft", "energy_above_hull_meV_per_atom": 0, "magnetic_order": "ferromagnetic"}, "notes_on_the_results": {"notes": ["Europium's couplings are weak, so they can be sensitive to the PAW data, to the U, and to the orbitals on which that acts, which here are orthogonalised pseudo-atomic ones.", "In this calculation it is an insulator.", "All of one atom's couplings add up to: Eu +1.35 meV. The model fades them out between 7 and 14 Å, and each sum is of the faded ones, though the chief couplings are given whole.", "In the model this order is stable against every small turn, so no spiral, canting or other order lies lower.", "The magnons are from linear spin-wave theory without anisotropy. Their stiffness is the geometric mean of three principal values that run from 1.1 to 2.2 meV Å².", "The response is on a k-mesh of 90 points, with a smearing of 0.05 eV.", "The remaining notes are on the crystal's structure and ground state.", "Going by its formulas, the lowest mixture of competing phases holds more trivalent Eu than the crystal does. r²SCAN binds that ion too weakly, and so puts the crystal too low against that mixture."]}, "run_times": {"this_property": ["r²SCAN+U single point (10 atoms, 64 k-points, spin-polarised, light settings): 16 s on 4 vCPUs (Intel Xeon).", "r²SCAN+U single point with exchange couplings (10 atoms, 90 k-points, spin-polarised): 13 min on 4 vCPUs (Intel Xeon).", "UppASD, classical Heisenberg Monte Carlo temperature scan with the model's ground state and spin waves (2 spins and 106 couplings per cell, supercells of some thousands of spins): 93 s on 2 vCPUs (AMD EPYC).", "Together these used 57 vCPU-minutes."]}}